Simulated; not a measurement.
{"formula": "BaAg2SnS4", "space_group": "I222", "property": "the gap and the moments in a hybrid functional", "method": {"name": "a hybrid functional, starting from the crystal as relaxed in r²SCAN", "program": "dft", "settings": {"hybrid": "B3LYP"}, "run_in": "B3LYP", "as_run": ["The DFT code calculated the crystal as relaxed in r²SCAN, with no atom moved, in B3LYP, which has 20% exact exchange at every range, with parameters fitted to molecules."], "in_general": "Bands and any moments are made self-consistent in the hybrid from the ground state's magnetic order, with atoms held and without spin–orbit coupling. The less a crystal screens, the more exact exchange it needs. In our tests against 125 nonmagnetic solids' measured gaps, HSE06 was mostly nearer where PBE0 gave under 5 eV, which averaged 0.5 too wide. PBE0 was nearer above. Beyond 6.5 eV both fell short. The DFT code gives the levels and the moments, and our own scripts find the band edges among them."}, "notes": ["The DFT code calculated the crystal as relaxed in r²SCAN, with no atom moved, in B3LYP, which has 20% exact exchange at every range, with parameters fitted to molecules."], "values": {"band_gap_by_B3LYP_in_eV": 1.72}, "structure": {"cell": {"a": 6.862, "b": 7.232, "c": 8.188}, "sites": [["Ag", "4i", 0, 0, 0.3134], ["Ba", "2b", 0.5, 0, 0], ["Sn", "2d", 0, 0.5, 0], ["S", "8k", 0.2031, 0.3088, 0.1701]], "relaxed_in": "r²SCAN", "starting_structure": "a measured one from the Crystallography Open Database"}, "notes_on_the_results": {"notes": ["Band gap (B3LYP): 1.72 eV, indirect, from the zone-boundary point k = (0, 0, 1) to Γ. The least direct gap is 2.32 eV, at the zone-boundary point k = (0, 0, 1). r²SCAN's own gap is 0.82 eV, and its least direct gap is 1.30 eV. Here k is in the reciprocal axes of the conventional cell."]}, "run_times": {"this_calculation": ["B3LYP single point (8 atoms, 96 k-points): 14 s on 16 vCPUs (AMD EPYC)."]}}